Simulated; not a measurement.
{"formula": "NbVS4", "space_group": "Pm", "property": "orbital make-up of the electronic states", "method": {"name": "r²SCAN+rVV10, with Löwdin's projections of the states", "program": "our DFT code", "known_error": "In our tests on 61 crystals, our DFT code and VASP agreed within 0.05 eV on a centre and 1 point on a share nine times in ten, but another choice of orbitals often changes a share by 10 to 60% of itself, and typically moves a centre by 0.1 eV, or by 0.3 for an early metal's d and 0.7 for a metal's p."}, "notes": ["Our DFT code projects the states on free atoms' orbitals, made orthogonal by Löwdin's method, and our own script averages over energy, so counts and shares are approximate.", "A shell's centre is the mean energy of the middle 80% of its filled states, over all its element's atoms, and its marks are the means around their 10% and 90% points. Its count includes its share of the bonds, so a formally empty shell has one too.", "Energies are from the valence-band top, and states are counted down to −17 eV. A shell may have gaps between its marks, so its centre is a mean and needn't be a level. Weight in a distant band can pull a mark far out, and the centre too.", "The shares of the highest filled and the lowest empty state are means over any states that are degenerate with them. Those within 0.3 eV can differ, since a flatter band nearby can outweigh that state.", "The rest of the states lies in shells that aren't named, such as most elements' outer s, or in no orbital, as between the atoms. Most metals' empty p shells aren't projected on, so their neighbours' counts and shares take in part of that weight.", "The remaining notes are on the crystal's structure and ground state.", "Without a U, the gap in r²SCAN+rVV10 of a compound with moments on an open d shell can be several times too narrow.", "r²SCAN+rVV10 can choose the wrong magnetic order, or give one to a crystal that really has none."], "structure": {"cell": {"a": 5.652, "b": 3.274, "c": 6.374, "beta": 107.37}, "sites": [["Nb", "1a", 0, 0, 0], ["V", "1b", 0.4978, 0.5, 0.0003], ["S", "1a", 0.2561, 0, 0.753], ["S", "1a", 0.4228, 0, 0.2478], ["S", "1b", 0.7371, 0.5, 0.748], ["S", "1b", 0.9079, 0.5, 0.2538]], "relaxed_in": "r²SCAN+rVV10", "starting_structure": "a calculated one from the Open Quantum Materials Database"}, "values": {"filled_shells": {"Nb 4d": {"electrons_per_atom": 4.0, "centre_eV": null, "lower_mark_eV": null, "upper_mark_eV": -0.6}, "V 3d": {"electrons_per_atom": 3.8, "centre_eV": -2.09, "lower_mark_eV": -5.9, "upper_mark_eV": -0.3}, "S 3p": {"electrons_per_atom": 4.4, "centre_eV": -2.86, "lower_mark_eV": -5.0, "upper_mark_eV": -1.0}}, "shares_within_0.3_eV_of_the_valence_band_top_percent": {"V 3d": 36, "S 3p": 33, "Nb 4d": 28, "the rest": 4}, "shares_within_0.3_eV_of_the_conduction_band_bottom_percent": {"Nb 4d": 43, "V 3d": 36, "S 3p": 16, "the rest": 5}, "shares_of_the_highest_filled_state_percent": {"S 3p": 90, "V 3d": 4, "Nb 4d": 3, "the rest": 3}, "shares_of_the_lowest_empty_state_percent": {"V 3d": 43, "Nb 4d": 41, "S 3p": 11, "the rest": 5}}, "ground_state": {"method": "r²SCAN+rVV10", "program": "our DFT code", "energy_above_hull_meV_per_atom": 39, "magnetic_order": "antiferromagnetic"}, "notes_on_the_results": {"notes": ["Part of Nb 4d lies far down, among the s bands, which pull its lower mark down to −9.6 eV, and can pull its centre too, which comes out at −3.35 eV, so neither is given as a value.", "The remaining notes are on the crystal's structure and ground state.", "The crystal's relaxation began in space group Amm2 with 6 atoms in the primitive cell, and didn't keep that symmetry."]}, "run_times": {"this_property": ["Our DFT code, r²SCAN+rVV10 single point with density of states (12 atoms, 135 k-points, 918-point k-mesh for the density of states, spin-polarised): 49 s on 16 vCPUs (AMD EPYC)."]}}